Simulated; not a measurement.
{"formula": "Ti2Se", "space_group": "Pnnm", "property": "magnetic ground state among collinear orders", "method": {"name": "r²SCAN", "program": "dft", "known_error": "On metals with no moment on V to Ni or in an f shell in our tests, it told rightly whether a magnet has a net moment or is an antiferromagnet in 4 of 7, gave moments to 7 of 18 that have no magnetic order, and made weak magnets' moments several times too large. Its competing phases and elements may have used one too. Put on one zero, their energies agreed within 0.13 meV per atom in nine of ten, but about one magnetic run in fifty ended in another state."}, "notes": ["The moments are spins alone, and a site's is that within a sphere whose radius is about 0.4 of its atom's shortest bond.", "A label such as Ti1 counts that element's sites, in the structure's order."], "caution": "Some of these results are doubtful; see the notes after them.", "structure": {"cell": {"a": 11.722, "b": 14.488, "c": 3.439}, "sites": [["Ti", "4g", 0.0291, 0.1086, 0], ["Ti", "4g", 0.0867, 0.5765, 0], ["Ti", "4g", 0.3129, 0.7055, 0], ["Ti", "4g", 0.3554, 0.4795, 0], ["Ti", "4g", 0.3861, 0.9257, 0], ["Ti", "4g", 0.4069, 0.2382, 0], ["Se", "4g", 0.0662, 0.294, 0], ["Se", "4g", 0.1878, 0.8501, 0], ["Se", "4g", 0.2544, 0.0863, 0]], "relaxed_in": "r²SCAN", "starting_structure": "a measured one from the Crystallography Open Database"}, "values": {"magnetic_order": "antiferromagnetic", "kind_of_order_is_decided_in_this_method": false, "net_moment_μB_per_formula_unit": 0.0, "site_moments_μB": {"Ti1": [0.08, -0.08], "Ti4": [0.1, -0.1], "Ti5": [0.25, -0.25]}, "list_of_orders": [{"order": "the ground state's order (spins opposed in all of the other Ti5–Ti5 pairs at 3.43 Å)", "energy_meV_per_magnetic_atom": -2.2}, {"order": "no moments", "energy_meV_per_magnetic_atom": 0}]}, "ground_state": {"method": "r²SCAN", "program": "dft", "energy_above_hull_meV_per_atom": 0}, "notes_on_the_results": {"notes": ["By their coarse meshes of k-points, the list's energies can be several meV off.", "The magnetic order is undecided, since the lowest states are too close to rank with confidence. The values are for one of them. Spins are opposed in all of the Ti5–Ti5 pairs at 3.44 Å and in none at 4.86 Å. Only some starts reach its moments, and DFT often gives such a metal moments that the real one lacks, so this one's may not be real.", "This is the lowest state found from eight collinear starts. The list's distances and energies, per magnetic atom, are from rougher runs with fewer k-points, on the structure relaxed from parallel spins. With the full k-points, and relaxed only where that promised a gain, this state lies 0.9 meV per magnetic atom below the state without moments. Relaxing this order promised next to no gain, so its structure is the one to which the parallel start relaxed. The atoms that count as magnetic here are 1/6 of the Ti."]}}